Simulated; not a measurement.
{"formula": "Rb3Na(CO3)2", "space_group": "P-3m1", "property": "spin–orbit splittings at the band edges", "method": {"name": "r²SCAN with spin–orbit coupling", "program": "dft", "known_error": "In our tests on 11 semiconductors with no atom heavier than tellurium, r²SCAN's split-off energies were typically 5% under the measured ones (in Carrier and Wei, arXiv:cond-mat/0403409), while its gaps are usually too narrow, and its spin splittings have had only one test against measurement (Sakano et al., arXiv:1205.3005)."}, "notes": ["The bands, and so the gap, were made self-consistent with spin–orbit coupling, with no atom moved.", "The crystal has an inversion, which with time reversal keeps every level twofold, so no band's spins are split.", "The remaining notes are on the crystal's structure and ground state.", "The gap in r²SCAN is typically 20 to 30% too narrow, by our tests."], "values": {"r²SCAN_gap_without_the_coupling_eV": 3.97, "r²SCAN_gap_with_the_coupling_eV": 3.97, "valence_top_at": "Γ", "conduction_bottom_at": "Γ", "valence_spin_splitting_meV": 0, "valence_spin_splitting_coefficient_α_eV_Å": 0, "conduction_spin_splitting_meV": 0, "conduction_spin_splitting_coefficient_α_eV_Å": 0}, "structure": {"cell": {"a": 5.751, "c": 6.892}, "sites": [["Rb", "1a", 0, 0, 0], ["Rb", "2d", "1/3", "2/3", 0.2847], ["Na", "1b", 0, 0, 0.5], ["C", "2d", "1/3", "2/3", 0.7157], ["O", "6i", 0.2035, 0.7965, 0.7143]], "relaxed_in": "r²SCAN", "starting_structure": "a calculated one from the Alexandria database"}, "ground_state": {"method": "r²SCAN", "program": "dft", "energy_above_hull_meV_per_atom": 13, "magnetic_order": "none"}, "notes_on_the_results": {"notes": ["Without the coupling, neither edge is a threefold level that lies clear of the other bands, so no split-off energy is given."]}, "run_times": {"this_property": ["r²SCAN+SOC single point with band energies (12 atoms, 4×4×4 k-mesh, with a search for the band edges over many further k-points): 6 s on 16 vCPUs (Intel Xeon)."]}}